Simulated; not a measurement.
{"series": "Loss of X from CX3 as a radical, in the gas", "what_changes": "the ligand X", "about": "These values are gathered from the members' own records, and the series may have further members that aren't given here. A pair of members is compared in the methods that have both. The methods disagree on it if two put it in opposite orders, each by more than any stated margin, and it's otherwise too close to tell if one is within that margin. Signs are counted likewise. A percentage is null where the mean size is within the margin. Agreement between methods doesn't show that they're right.", "quantities": [{"quantity": "the reaction's enthalpy at 298 K, in kJ/mol", "methods_and_checks": ["Single points, in Gaussian bases, on PBE0-D3(BJ) structures, with shared vibrational and spin–orbit terms. CCSD(T) is in a triple-zeta basis, with MP2's correction to quadruple zeta. A member may never have been made. The check that follows covers only the members that are marked as within it. On 36 measured main-group bond enthalpies (nearly all to H, halogens or alkyls, and none of them to Ga or In), ωB97M-V is off by a mean of 10 kJ/mol (3.1%), and passes the marks that were set beforehand."], "members": [{"member": "CH3 (X = H)", "note": "It's within the check.", "ωB97M-V": 462.4, "PBE0-D3(BJ)": 453.9, "r²SCAN-D4": 453.6, "ωB97M(2)": 459.3, "CCSD(T)": 460.4}, {"member": "CF3 (X = F)", "note": "It's within the check.", "ωB97M-V": 344.9, "PBE0-D3(BJ)": 376.9, "r²SCAN-D4": 387.6, "ωB97M(2)": 347.2, "CCSD(T)": 345.7}, {"member": "CBr3 (X = Br)", "note": "It's within the check. The DFT code warned of CBr2 in r²SCAN-D4 (unstable start), so that method's value is less sure.", "ωB97M-V": 217.4, "PBE0-D3(BJ)": 244.9, "r²SCAN-D4": 239.0, "ωB97M(2)": 227.7, "CCSD(T)": 217.0}, {"member": "CI3 (X = I)", "note": "It's within the check. The DFT code warned of CI2 in r²SCAN-D4 (unstable start), so that method's value is less sure.", "ωB97M-V": 182.3, "PBE0-D3(BJ)": 201.0, "r²SCAN-D4": 186.8, "ωB97M(2)": 192.2, "CCSD(T)": 179.0}], "agreement": {"margin": 4.0, "all methods": {"on_each_member's_sign": {"agree": 4, "disagree": 0}, "on_each_pair's_order": {"agree": 6, "disagree": 0}}, "PBE0-D3(BJ) against ωB97M-V": {"on_each_member's_sign": {"agree": 4, "disagree": 0}, "on_each_pair's_order": {"agree": 6, "disagree": 0}, "mean_difference": 17.4, "mean_absolute_difference_as_percent_of_the_mean_size": 7.2, "mean_absolute_difference_in_changes_between_members_as_percent_of_their_mean_size": 13.5}, "r²SCAN-D4 against ωB97M-V": {"on_each_member's_sign": {"agree": 4, "disagree": 0}, "on_each_pair's_order": {"agree": 6, "disagree": 0}, "mean_difference": 15.0, "mean_absolute_difference_as_percent_of_the_mean_size": 6.4, "mean_absolute_difference_in_changes_between_members_as_percent_of_their_mean_size": 17.7}, "ωB97M(2) against ωB97M-V": {"on_each_member's_sign": {"agree": 4, "disagree": 0}, "on_each_pair's_order": {"agree": 6, "disagree": 0}, "mean_difference": 4.85, "mean_absolute_difference_as_percent_of_the_mean_size": 2.1, "mean_absolute_difference_in_changes_between_members_as_percent_of_their_mean_size": 4.9}, "CCSD(T) against ωB97M-V": {"on_each_member's_sign": {"agree": 4, "disagree": 0}, "on_each_pair's_order": {"agree": 6, "disagree": 0}, "mean_difference": -1.23, "mean_absolute_difference_as_percent_of_the_mean_size": 0.5, "mean_absolute_difference_in_changes_between_members_as_percent_of_their_mean_size": 1.4}}}, {"quantity": "the length of the bond that breaks, in Å", "methods_and_checks": ["Relaxed in PBE0-D3(BJ), in the DFT code. On 33 measured gas-phase bond lengths, PBE0-D3(BJ) is off by a mean of 0.009 Å (0.5%), and passes the marks that were set beforehand."], "members": [{"member": "CH3 (X = H)", "PBE0-D3(BJ)": 1.079}, {"member": "CF3 (X = F)", "PBE0-D3(BJ)": 1.313}, {"member": "CBr3 (X = Br)", "PBE0-D3(BJ)": 1.862}, {"member": "CI3 (X = I)", "PBE0-D3(BJ)": 2.058}]}]}